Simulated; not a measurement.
{"formula": "C6H10Cl2Cu2N2O2", "space_group": "C2/c", "property": "effective masses", "method": {"name": "r²SCAN+rVV10 without spin–orbit coupling or phonons, as the bare bands' conductivity masses, averaged over each edge's carriers at 300 K", "program": "The DFT code and BoltzTraP2 26.3.1"}, "notes": ["A carrier's mass is the harmonic mean over directions.", "The distance to the next band is the least at one k-point, among the states within 0.1 eV of the edge.", "Coordinates of k are in the reciprocal axes of the conventional cell.", "The remaining notes are on the crystal's structure and ground state.", "r²SCAN binds monovalent Cu in halides too weakly against divalent Cu and the metal, by 0.3 to 0.5 eV for each Cu atom in our tests against measurement. So it makes the real CuCl, CuBr and CuI unstable, and halides with less Cu too stable.", "r²SCAN+rVV10 puts Cu's and Ag's filled d levels too high, so such a compound's gap is typically 0.6 to 1.1 eV too narrow, and can close."], "caution": "Some of these results are doubtful; see the notes after them.", "structure": {"cell": {"a": 13.391, "b": 13.189, "c": 6.196, "beta": 98.85}, "sites": [["N", "8f", 0.1103, 0.1824, 0.2748], ["H", "8f", 0.0377, 0.0892, 0.0285], ["H", "8f", 0.0375, 0.2758, 0.0276], ["H", "8f", 0.0948, 0.3407, 0.263], ["H", "8f", 0.0948, 0.0238, 0.2647], ["H", "8f", 0.1259, 0.1822, 0.4418], ["Cu", "8f", 0.2494, 0.1719, 0.1848], ["C", "8f", 0.0501, 0.2741, 0.2067], ["C", "8f", 0.0502, 0.0906, 0.2073], ["C", "8f", 0.157, 0.4167, 0.7039], ["O", "8f", 0.0966, 0.4729, 0.6296], ["Cl", "8f", 0.1984, 0.1569, 0.8008]], "relaxed_in": "r²SCAN+rVV10", "starting_structure": "a measured one from the Crystallography Open Database"}, "values": {"electron_mass_mₑ": 4.2, "electron_masses_by_direction_mₑ": {"along b": 2.0, "at 15° from [101]": 6.4, "at 26° from [10−1]": 22}, "electron_density_of_states_mass_mₑ": 5.5, "effective_density_of_conduction_states_at_300_K_per_cm3": 3.3e+20, "conduction_bottom_at": "zone-boundary point k = (1, 0, 0)", "distance_to_the_next_conduction_band_eV": 0.0, "hole_mass_mₑ": 5.3, "hole_masses_by_direction_mₑ": {"along [10−1]": 2.1, "along b": 20, "at 23° from the normal to the ab plane": 22}, "hole_density_of_states_mass_mₑ": 9.4, "effective_density_of_valence_states_at_300_K_per_cm3": 7.3e+20, "valence_top_at": "near k = (0.32, 0, 0.38)", "distance_to_the_next_valence_band_eV": 0.0}, "ground_state": {"method": "r²SCAN+rVV10", "program": "dft", "energy_above_hull_meV_per_atom": 223, "magnetic_order": "none"}, "notes_on_the_results": {"on_the_method": {"known_error": "We have no test on bands as narrow as its electrons' and holes', whose masses depend strongly on the functional, and whose real carriers often hop as small polarons."}}, "run_times": {"this_property": ["r²SCAN+rVV10 single point with band energies, 7 runs (48 atoms, 24 k-points): from 7 s (bands at 1 k-point) to 54 s (bands at 320 k-points) on 16 vCPUs (AMD EPYC), summing to 3.7 min.", "BoltzTraP2, band interpolation and Boltzmann transport (48 atoms, 13 bands, 608 irreducible k-points): 24 s on 4 vCPUs (AMD EPYC).", "Together these used 61 vCPU-minutes."]}}